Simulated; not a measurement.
{"formula": "LaNbGe", "space_group": "I4/mmm", "property": "plasma frequency and Fermi velocity", "method": {"name": "r²SCAN", "program": "The DFT code and BoltzTraP2 26.3.1", "known_error": "In our tests on 28 metals, its plasma frequencies missed the measured ones by 13% in the median and were mostly too high, most of all in the magnets Fe and FeSn, at 1.7 and 2.6 times the measured."}, "notes": ["BoltzTraP2 interpolated the bands from 1453 irreducible k-points. The sums over the Fermi surface are at 300 K, without spin–orbit coupling, averaged over magnetic domains. The plasma frequency is Drude's, unscreened. All electrons are taken to have one mean free path λ, which isn't calculated. Correlations that make electrons heavier are left out.", "These are the figures of the magnetic order that is given, and can change much with that order.", "The remaining notes are on the crystal's structure and ground state.", "r²SCAN can give a metal moments that are too large, or that the real one lacks, and can choose the wrong order."], "caution": "The crystal's structure or ground state is in some doubt; see the notes after the results.", "structure": {"cell": {"a": 4.08, "c": 17.092}, "sites": [["La", "4e", 0, 0, 0.1751], ["Nb", "4c", 0, 0.5, 0], ["Ge", "4e", 0, 0, 0.3888]], "relaxed_in": "r²SCAN", "starting_structure": "a calculated one from the Alexandria database"}, "values": {"plasma_frequency_eV": 2.87, "rms_fermi_velocity_1e5_m_per_s": 3.5, "resistivity_times_mean_free_path_1e-16_ohm_m2": 23.2, "lowest_plasma_frequency_eV": 1.44, "highest_plasma_frequency_eV": 3.37, "resistivity_times_mean_free_path_along_best_axis_1e-16_ohm_m2": 17.6, "resistivity_times_mean_free_path_along_worst_axis_1e-16_ohm_m2": 64.1}, "ground_state": {"method": "r²SCAN", "program": "dft", "energy_above_hull_meV_per_atom": 74, "magnetic_order": "antiferromagnetic"}, "notes_on_the_results": {"notes": ["The plasma frequency is 3.37 eV in the ab plane and 1.44 along c, with a root mean square of 2.87. On their own k-mesh, these sums have 0.61 states per eV and atom at the Fermi level.", "The resistivity times λ is 17.6 × 10⁻¹⁶ Ω m² in the ab plane and 64.1 along c, with a harmonic mean of 23.2.", "The remaining notes are on the crystal's structure and ground state.", "In its magnetic order, a distortion strains the crystal by up to 0.5%, which is averaged out in the structure that is given."]}, "run_times": {"this_property": ["r²SCAN single point with band energies, 8 runs (12 atoms, 288 k-points, spin-polarised): from 31 s (bands at 85 k-points) to 2.2 min (bands at 726 k-points) on 16 vCPUs, summing to 9.3 min.", "BoltzTraP2, band interpolation and Boltzmann transport, 4 runs (12 atoms, 16 bands): from 3 s (85 irreducible k-points) to 13 s (1,453 irreducible k-points) on 4 vCPUs (AMD EPYC), summing to 26 s.", "Together these used 2.5 vCPU-hours."]}}